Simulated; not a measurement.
{"formula": "Cu2AsPO7", "space_group": "Cm", "property": "magnetic ground state among collinear orders", "method": {"name": "r²SCAN", "program": "dft", "known_error": "On insulators without a U in our tests, it told rightly whether a magnet has a net moment or is an antiferromagnet in 124 of 135, missed measured ordered moments by 0.4 μB on average, and gave an order to 9 of 22 that really have none. Its competing phases and elements may have used one too. Put on one zero, their energies agreed within 0.13 meV per atom in nine of ten, but about one magnetic run in fifty ended in another state."}, "notes": ["The moments are spins alone, and a site's is that within a sphere whose radius is about 0.4 of its atom's shortest bond.", "A label such as O4 counts that element's sites, in the structure's order."], "caution": "Some of these results are doubtful; see the notes after them.", "structure": {"cell": {"a": 7.025, "b": 8.171, "c": 4.745, "beta": 110.49}, "sites": [["Cu", "4b", 0, 0.1883, 0], ["As", "2a", 0.2862, 0, 0.6174], ["P", "2a", 0.6919, 0, 0.4362], ["O", "2a", 0.1159, 0, 0.2643], ["O", "2a", 0.5248, 0, 0.5888], ["O", "2a", 0.8909, 0, 0.7189], ["O", "4b", 0.1814, 0.3455, 0.2572], ["O", "4b", 0.2756, 0.169, 0.8086]], "relaxed_in": "r²SCAN", "starting_structure": "a calculated one from the Open Quantum Materials Database"}, "values": {"magnetic_order": "antiferromagnetic", "kind_of_order_is_decided_in_this_method": true, "net_moment_μB_per_formula_unit": 0.0, "site_moments_μB": {"Cu": [0.71, -0.71], "O4": [0.04, -0.04], "O5": [0.05, -0.05]}, "list_of_orders": [{"order": "the ground state's order (spins opposed in all of the Cu–Cu pairs at 3.06 Å, none at 3.65 Å and none at 4.75 Å)", "energy_meV_per_magnetic_atom": -22}, {"order": "spins opposed in all of the Cu–Cu pairs at 3.06 Å, all at 3.65 Å and all at 4.75 Å", "energy_meV_per_magnetic_atom": -19.4}, {"order": "spins opposed in all of the Cu–Cu pairs at 3.06 Å, none at 3.65 Å and all at 4.75 Å", "energy_meV_per_magnetic_atom": -11.8}, {"order": "spins opposed in none of the Cu–Cu pairs at 3.06 Å, none at 3.65 Å and all at 4.75 Å", "energy_meV_per_magnetic_atom": -9.6}, {"order": "parallel spins", "energy_meV_per_magnetic_atom": 0}]}, "ground_state": {"method": "r²SCAN", "program": "dft", "energy_above_hull_meV_per_atom": 8}, "notes_on_the_results": {"notes": ["By their coarse meshes of k-points, the list's energies can be several meV off.", "The crystal's relaxation moved far from the starting structure.", "Spins are opposed in all of the Cu–Cu pairs at 3.08 Å and in none at 3.65 Å. The spins form alternating (011) layers, 2.0 Å apart.", "This is the lowest state found from 15 collinear starts. The list's distances and energies, per Cu, are from rougher runs with fewer k-points, on the structure relaxed from parallel spins. With the two compared states relaxed and with the full k-points, this state lies 22 meV per Cu below parallel spins. The list leaves out further states, from −9.4 up.", "Without a U, the gap in r²SCAN of a compound with moments on an open d shell can be several times too narrow."]}}